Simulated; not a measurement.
{"formula": "Ce3AlVS7", "space_group": "P6_3", "property": "surface energy and band edges", "of": {"face": "(1 0 -1 0)", "termination": "S, with S at 0.48 Å and Ce at 0.90 Å beneath it as cut"}, "method": {"name": "r²SCAN on a slab", "program": "dft", "known_error": "Magnets with a gap are untested, and on ten faces of other crystals ionisation energies were on average 0.8 eV too low in r²SCAN and 0.4 eV off in HSE06, and up to 1.7 and 1.1 too low."}, "notes": ["The slab was started in the crystal's magnetic order, and no other was tried at the face.", "Its f electrons can settle in other orbitals than the crystal's, which isn't checked directly. In our tests that moved a metal's surface energy by about 0.1 J/m², and made an oxide's far too high.", "The band edges are the crystal's own, and leave out the face's states in the gap.", "The moments are sizes, for each element's outermost atoms, however deep those lie. Each is within a sphere whose radius is about 0.4 of its atom's shortest bond, so a change in that bond at the face changes the value by that alone.", "The cut breaks 13.0 Ce–S (2.87 to 3.06 Å) bonds per nm², for the two new faces together.", "The slab's atoms weren't shaken in DFT, so any distortion that orders the orbitals at the face may have been missed. In our tests with a U on six faces whose ions have a choice of orbitals, shaking lowered two surface energies, by 12 and 23%.", "The slab is bare and stoichiometric. A learned potential (PET-OMat) chose its cut and starting positions, from which r²SCAN relaxed it, with its middle held. A reconstruction may have been missed.", "The remaining notes are on the crystal's structure and ground state.", "r²SCAN leaves the 4f electron of trivalent Ce at the Fermi level, which can make an insulator a metal. A partly filled 4f shell has several states in r²SCAN, and a calculation can end in one that is up to 0.1 eV per atom above the lowest.", "r²SCAN can choose the wrong magnetic order, or give one to a crystal that really has none."], "caution": "Some of these results are doubtful; see the notes after them.", "structure": {"cell": {"a": 10.044, "c": 6.147}, "sites": [["Ce", "6c", 0.1476, 0.3757, 0], ["Al", "2b", "1/3", "2/3", 0.4222], ["V", "2a", 0, 0, 0.3179], ["S", "2b", "1/3", "2/3", 0.7843], ["S", "6c", 0.0928, 0.2293, 0.5703], ["S", "6c", 0.0981, 0.5768, 0.2774]], "relaxed_in": "r²SCAN", "starting_structure": "a calculated one from the Materials Project", "slab": {"atoms": 72, "thickness_A": 26.1, "surface_cell": {"a": 6.15, "b": 10.04, "gamma": 90.0}}}, "values": {"surface_energy_J_per_m2": 0.77, "ionisation_energy_eV": 4.71, "electron_affinity_eV": 3.77, "gap_at_face_eV": 0.35, "filled_surface_states_above_valence_top_eV": 0.24, "empty_surface_states_below_conduction_bottom_eV": 0.36, "tensile_surface_stress_averaged_over_directions_N_per_m": 1.1, "outer_atoms_move_out_from_slab_middle_A": {"S": -0.24}, "moment_within_spheres_of_topmost_atoms_μB": {"Ce": 1.01, "V": 2.15}, "their_moment_within_spheres_in_the_crystal_μB": {"Ce": 0.98, "V": 2.18}}, "ground_state": {"method": "r²SCAN", "program": "dft", "energy_above_hull_meV_per_atom": 0, "magnetic_order": "antiferromagnetic", "kind_of_order_is_decided_in_this_method": false}, "notes_on_the_results": {"notes": ["Those differ slightly, which adds to the error of any difference between the runs, and can by itself fail a check.", "A calculation of the band edges in HSE06 failed.", "The remaining notes are on the crystal's structure and ground state.", "The magnetic order is undecided, since the lowest states are too close to rank with confidence.", "Beside the open 4f shell of trivalent Ce, the gap in r²SCAN usually opens at the 4f levels, and one of this size was typically a third of HSE06's in our tests."]}, "run_times": {"this_property": ["The learned potential PET-OMat, first guess at the structure, which DFT may not use (24 atoms): 11 s on 4 vCPUs (AMD EPYC).", "The learned potential PET-OMat, screening and relaxations of candidate slabs, 4 runs: from 1.9 min (at most 96 atoms, 1 face) to 7.3 min (at most 96 atoms, 12 faces) on 16 vCPUs (AMD EPYC), summing to 15 min.", "r²SCAN relaxation in a fixed cell, 4 runs (spin-polarised, cell with vacuum): from 7.6 min (48 atoms, 12 k-points, 8 steps) to 27 min (72 atoms, 6 k-points, 22 steps) on 16 vCPUs (AMD EPYC), summing to 75 min.", "r²SCAN relaxation in a fixed cell (96 atoms, 16 k-points, spin-polarised, cell with vacuum, 7 steps): 31 min on 32 vCPUs (AMD EPYC).", "r²SCAN single point, 9 runs (spin-polarised): from 98 s (48 atoms, 6 k-points, cell with vacuum) to 26 min (96 atoms, 9 k-points, cell with vacuum) on 16 vCPUs (AMD EPYC), summing to 91 min.", "r²SCAN single point, 2 runs (96 atoms, 30 k-points, spin-polarised, cell with vacuum): 29 to 30 min each on 32 vCPUs (AMD EPYC).", "r²SCAN single point with band energies (72 atoms, 15 k-points, bands at 17 k-points, spin-polarised, cell with vacuum): 12 min on 16 vCPUs (AMD EPYC).", "HSE06 single point with band energies (24 atoms, 16 k-points, bands at 2 k-points, spin-polarised): 31 min on 16 vCPUs (AMD EPYC).", "r²SCAN single point with band energies (24 atoms, 16 k-points, bands at 1 k-point, spin-polarised): 13 min on 4 vCPUs (AMD EPYC).", "r²SCAN single point with band energies (24 atoms, 36 k-points, bands at 1 k-point, spin-polarised): 9.5 min on 16 vCPUs (AMD EPYC).", "HSE06 single point, with its SCF unconverged, 2 runs (48 atoms, 6 k-points, spin-polarised, cell with vacuum): 26 to 30 min each on 16 vCPUs (AMD EPYC).", "r²SCAN single point, with its SCF unconverged (72 atoms, 9 k-points, spin-polarised, cell with vacuum): 26 min on 16 vCPUs (AMD EPYC).", "r²SCAN single point, unfinished, 2 runs (spin-polarised, cell with vacuum): 5.0 h (72 atoms, 9 k-points) and 5.0 h (96 atoms, 30 k-points) on 32 vCPUs (AMD EPYC).", "Together these used 453 vCPU-hours.", "These runs were for 4 cuts of its faces together."]}}